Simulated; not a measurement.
{"formula": "Hg0.486Mg0.514Te", "space_group": "F-43m", "property": "random alloy", "of": {"alloy": "Hg1-xMgxTe", "x": 0.514}, "method": {"name": "r²SCAN+rVV10 on a special quasirandom cell of 70 atoms, at 0 K and without the entropy of mixing; the gap is HSE06's without spin–orbit coupling, self-consistent on one k-point, plus what a dense mesh adds in the end members, and with degenerate band edges averaged", "program": "The DFT code, and icet 4.0 for the arrangement", "known_error": "In our tests on 14 alloys of tetrahedral semiconductors, the gap (with spin–orbit coupling, where that was calculated) was on average 0.2 eV narrower than the measured one (mostly at low temperature); outside the nitrides the bowing was on average 0.1 eV off, and usually too small; and six alloys' interaction parameters lay on average 0.03 eV from those fitted to phase diagrams, usually above."}, "notes": ["The gap with spin–orbit coupling is HSE06's, less the 0.25 eV that the coupling takes from the end members' gaps in r²SCAN+rVV10, in proportion.", "HgTe's gap counts as negative, since its bands are inverted.", "The distances are means over each shared site's 4 nearest atoms.", "The formation energy is relative to solid Hg, hcp Mg and trigonal Te."], "structure": {"cell": {"a": 6.481}, "sites": [[{"Hg": 0.486, "Mg": 0.514}, "4a", 0, 0, 0], ["Te", "4c", 0.25, 0.25, 0.25]], "relaxed_in": "r²SCAN+rVV10", "starting_structure": "one between the relaxed HgTe and MgTe, both begun in the structure of HgTe, which is a measured one from the Crystallography Open Database"}, "values": {"band_gap_eV": 1.47, "band_gap_with_spin_orbit_eV": 1.22, "gap_type": "direct", "valence_top_at": "Γ", "conduction_bottom_at": "Γ", "bowing_at_this_x_eV": 0.81, "end_members_gaps_in_this_structure_eV": {"HgTe": -0.09, "MgTe": 3.33}, "mixing_energy_meV_per_atom": 11.7, "interaction_parameter_eV_per_shared_site": 0.094, "formation_energy_eV_per_atom": -0.596, "density_g_per_cm3": 5.8, "volume_Å3_per_atom": 34.02, "volume_above_vegards_law_percent": -0.1, "mean_nearest_neighbour_distances_Å": {"Hg–Te": 2.83, "Mg–Te": 2.78}}, "ground_state": {"method": "r²SCAN+rVV10", "program": "dft", "energy_above_hull_meV_per_atom": 12}, "notes_on_the_results": {"notes": ["The structure is the supercell's average, in HgTe's symmetry, and the atoms lie up to 0.07 Å from its sites. A learned potential took the relaxation's first steps, and DFT finished it."]}, "run_times": {"this_property": ["r²SCAN+rVV10 single point, 4 runs (2 atoms): from 4 s to 6 s (both of those: 9×9×9 k-mesh, spin-polarised, light settings) on 4 vCPUs (AMD EPYC), summing to 21 s.", "r²SCAN+rVV10 relaxation, 2 runs (2 atoms): 9 s (11×11×11 k-mesh, 5 steps) and 10 s (15×15×15 k-mesh, 2 steps) on 4 vCPUs (AMD EPYC).", "r²SCAN+rVV10 single point with band energies, 3 runs (2 atoms, 9×9×9 k-mesh): from 4 s (bands at 2 k-points) to 10 s (bands at 332 k-points) on 4 vCPUs (AMD EPYC), summing to 20 s.", "r²SCAN+rVV10 single point with density of states (2 atoms, 2,000 k-points): 6 s on 4 vCPUs (AMD EPYC).", "r²SCAN+rVV10+SOC single point with density of states (2 atoms, 2,000 k-points): 9 s on 16 vCPUs (AMD EPYC).", "r²SCAN+rVV10+SOC single point with band energies (2 atoms, 2,000 k-points, bands at 8 k-points): 12 s on 4 vCPUs (AMD EPYC).", "The learned potential PET-MAD, first guess at the structure, which DFT may not use (2 atoms): 10 s on 4 vCPUs (AMD EPYC).", "r²SCAN+rVV10 single point, 4 runs (2 atoms): from 4 s (8×8×8 k-mesh) to 10 s (280 k-points) on 4 vCPUs (AMD EPYC), summing to 28 s.", "r²SCAN+rVV10 relaxation (2 atoms, 5×5×5 k-mesh, 4 steps): 7 s on 4 vCPUs (AMD EPYC).", "r²SCAN+rVV10 relaxation (70 atoms, 2×2×2 k-mesh, 4 steps): 91 s on 16 vCPUs (AMD EPYC).", "r²SCAN+rVV10 single point with band energies, 4 runs (2 atoms): from 4 s to 5 s (both of those: 35 k-points, bands at 2 k-points) on 4 vCPUs (AMD EPYC), summing to 19 s.", "r²SCAN+rVV10 single point with band energies (70 atoms, 1 k-point, bands at 1 k-point): 21 s on 16 vCPUs (AMD EPYC).", "The learned potential PET-MAD, relaxations of the shaken end members, with the choice of their supercell (70 atoms): 57 s on 4 vCPUs (AMD EPYC).", "HSE06 single point with band energies, 4 runs (2 atoms, bands at 2 k-points): from 5 s (4×4×4 k-mesh) to 12 s (6×6×6 k-mesh) on 16 vCPUs (AMD EPYC), summing to 34 s.", "icet and the learned potential PET-MAD, search for a special quasirandom structure, and its relaxation to start DFT from (70 atoms): 27 s on 4 vCPUs (Intel Xeon).", "r²SCAN+rVV10+SOC single point with band energies, 2 runs (2 atoms, 35 k-points, bands at 2 k-points): 7 to 9 s each on 4 vCPUs (AMD EPYC).", "HSE06 single point with unfolded bands (70 atoms, 1 k-point, bands at 1 k-point): 13 min on 32 vCPUs (AMD EPYC).", "Together these used 7.9 vCPU-hours.", "Of these, the runs added for a random alloy's supercell (methods run: r²SCAN+rVV10, a learned potential, HSE06, r²SCAN+rVV10+SOC) used 7.8 vCPU-hours.", "A calculation may also rest on runs that weren't added for it.", "Its runs, timed or not, include those on its pure end members."]}}